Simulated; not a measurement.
{"formula": "OsI2F2", "space_group": "Cmmm", "property": "electric field gradients and quadrupole couplings", "method": {"name": "r²SCAN+rVV10", "program": "dft", "known_error": "These runs use the DFT code's usual PAW data, as the ground state did."}, "notes": ["The gradients are for atoms at rest. Vzz is the tensor's principal value of largest size. A coupling is the size of eQVzz/h, for the isotope's tabulated quadrupole moment Q (Stone, IAEA, INDC(NDS)-0833, 2021).", "Spin–orbit coupling is left out, which can move the gradients at and beside Os and I. In our tests it moved some heavy elements' by next to nothing, and Bi's in Bi₂Se₃ by over half.", "We haven't compared a gradient at Os with measurement, so the known error doesn't cover it.", "The gradients are those of the magnetic state, whose order, uneven filling of the orbitals or slight distortion can give a site a gradient or an asymmetry that the structure's symmetry forbids. Where it makes a site's atoms differ, the largest is given. An NQR line leaves out the hyperfine field of that order, which would split it.", "The gradient at Os depends on how its open d shell is filled, which spin–orbit coupling, left out here, can change. In our tests on four salts of Fe with nearly degenerate d orbitals, the splittings were mostly 1.6 to 3 times too large.", "The remaining notes are on the crystal's structure and ground state.", "Without a U, the gap in r²SCAN+rVV10 of a compound with moments on an open d shell can be several times too narrow.", "The magnetic orders were compared without spin–orbit coupling, which is strong on Os, and can change which is lowest.", "r²SCAN+rVV10 can choose the wrong magnetic order, or give one to a crystal that really has none."], "caution": "The crystal's structure or ground state is in some doubt; see the notes after the results.", "structure": {"cell": {"a": 7.823, "b": 7.543, "c": 3.955}, "sites": [["Os", "2a", 0, 0, 0], ["I", "4j", 0, 0.2401, 0.5], ["F", "4g", 0.2441, 0, 0]], "relaxed_in": "r²SCAN+rVV10", "starting_structure": "a calculated one from the Open Quantum Materials Database"}, "values": {"sites": {"Os": {"Vzz_1e21_V_per_m2": -6.72, "asymmetry": 0.35, "Vzz_axis": "along c", "isotope": "189Os", "quadrupole_coupling_size_MHz": 140, "highest_NQR_line_MHz": 71.3}, "I": {"Vzz_1e21_V_per_m2": -53.7, "asymmetry": 0.4, "isotope": "127I", "quadrupole_coupling_size_MHz": 894, "highest_NQR_line_MHz": 260}, "F": {"Vzz_1e21_V_per_m2": 12.2, "asymmetry": 0.03}}}, "ground_state": {"method": "r²SCAN+rVV10", "program": "dft", "energy_above_hull_meV_per_atom": 0, "magnetic_order": "antiferromagnetic"}, "notes_on_the_results": {"notes": ["By Löwdin's projections in the DFT code, Os's d orbitals hold 6.38 electrons, and dxy + dx²−y² − (dxz + dyz)/2 − dz² is −0.45, with z along the axis of Vzz. These counts move charge from anions to cations, so they compare only between sites with like neighbours, and to about 0.03 electron. A positive imbalance makes Vzz more positive, but uneven p orbitals, which aren't counted, often outweigh it.", "The remaining notes are on the crystal's structure and ground state.", "A non-collinear magnetic order, of which none was calculated, is likely to be lower.", "By the formula's charges, its Os has four 5d electrons, and in an octahedron spin–orbit coupling usually leaves such an ion with no moment (J = 0). So the real crystal may well have no moments on Os, and no order of them. In our tests K₂OsBr₆ and Ba₂YIrO₆ kept their moments even with the coupling, though both are really non-magnetic (Warzanowski et al., doi:10.1103/PhysRevB.108.125120, 2023; and Hammerath et al., arXiv:1707.06027, 2017)."]}, "run_times": {"this_property": ["r²SCAN+rVV10 single point with electric field gradients (10 atoms, 150 k-points, spin-polarised): 58 s on 4 vCPUs (Intel Xeon).", "r²SCAN+rVV10 single point (10 atoms, 150 k-points, spin-polarised): 20 s on 16 vCPUs (Intel Xeon).", "Together these used 9.2 vCPU-minutes."]}}